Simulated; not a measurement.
{"formula": "ScAu6In", "space_group": "C2/m", "property": "band gap", "method": {"name": "HSE06, without phonons or spin–orbit coupling", "program": "dft", "known_error": "In our tests HSE06 closed several narrow gaps, of up to 0.3 eV, and an optical one of 0.75 eV. A zero can also be false where the real crystal has a lower symmetry."}, "values": {"band_gap_eV": 0.0, "band_gap_with_spin_orbit_eV": null}, "structure": {"cell": {"a": 9.339, "b": 4.173, "c": 8.264, "beta": 115.55}, "sites": [["Sc", "2a", 0, 0, 0], ["Au", "4i", 0.242, 0, 0.3677], ["Au", "4i", 0.2576, 0, 0.8816], ["Au", "4i", 0.4975, 0, 0.2482], ["In", "2c", 0, 0, 0.5]], "relaxed_in": "r²SCAN", "starting_structure": "a calculated one from the Alexandria database"}, "ground_state": {"method": "r²SCAN", "program": "dft", "energy_above_hull_meV_per_atom": 29, "band_gap_eV": 0.0, "band_gap_with_spin_orbit_eV": 0.0, "magnetic_order": "none"}, "notes_on_the_results": {"notes": ["HSE06 with spin–orbit coupling wasn't run, since so plain a metal would have no gap with it either."]}, "run_times": {"this_property": ["HSE06 single point with band energies (8 atoms, 120 k-points, bands at 8 k-points): 34 s on 16 vCPUs (AMD EPYC)."]}}